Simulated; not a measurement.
{"formula": "Cu3Mo2O9", "space_group": "Pnma", "property": "infrared spectrum", "method": {"name": "r²SCAN, from the harmonic vibrations at Γ and the Born charges, with those charges from Berry phases, and with the electronic permittivity in HSE06", "program": "dft", "known_error": "In our tests of r²SCAN on 200 measured infrared and Raman lines of 41 crystals, half of the frequencies were within 1.6% and nine in ten within 7%, soft ones worst, but no intensity was compared with a measurement; none of those tests was on a magnet."}, "notes": ["In our tests HSE06's electronic permittivity was 5% below the measured one in MnO, and 7 to 25% below PBEsol+U's in four oxides.", "By symmetry, the optical modes are 24Ag + 15B1g + 24B2g + 15B3g, seen in Raman spectra alone; 26B1u + 17B2u + 26B3u, seen in infrared spectra alone; and 18Au, seen in neither.", "Only a few kinds of bond are examined in naming a mode's motion, so it may also stretch others.", "The magnetic order has less symmetry than the atoms, and the modes are averaged over its domains, so any splitting that it causes is left out.", "The lines are at their harmonic, transverse frequencies. Stability away from Γ wasn't calculated. Intensities are areas, averaged over directions and for a mole of the formula as it's written. A relative one has the largest as 100, and is null where symmetry forbids the line. Brackets give the direction of the field that is absorbed. Only the main shares of the kinetic energy are given.", "The remaining notes are on the crystal's structure and ground state.", "A real form can lie above another if it is made at high pressure or temperature. DFT can also misrank two forms, as r²SCAN puts rutile above anatase, and hcp Co above bcc.", "r²SCAN can choose the wrong magnetic order, or give one to a crystal that really has none."], "caution": "Some of these results are doubtful; see the notes after them.", "structure": {"cell": {"a": 7.776, "b": 6.836, "c": 14.595}, "sites": [["Cu", "4a", 0, 0, 0], ["Cu", "4c", 0.156, 0.25, 0.1344], ["Cu", "4c", 0.3022, 0.25, 0.9327], ["Mo", "4c", 0.1379, 0.25, 0.3813], ["Mo", "4c", 0.2493, 0.25, 0.6583], ["O", "4c", 0.0435, 0.25, 0.607], ["O", "4c", 0.0932, 0.25, 0.0066], ["O", "4c", 0.176, 0.25, 0.2625], ["O", "4c", 0.2232, 0.25, 0.7749], ["O", "4c", 0.4185, 0.25, 0.0975], ["O", "8d", 0.1279, 0.5373, 0.1231], ["O", "8d", 0.2313, 0.0358, 0.431]], "relaxed_in": "r²SCAN", "starting_structure": "a calculated one from the Materials Project"}, "values": {"infrared_active_lines": 69, "strongest_line_cm-1": 693, "its_intensity_km_per_mol": 1740, "total_intensity_km_per_mol": 9639, "highest_polar_longitudinal_frequency_cm-1": 1013, "lines": [{"frequency_cm-1": 20, "symmetry": "B2g", "relative_intensity": null, "raman_active": true, "kinetic_energy": "O 75%, Mo 19%"}, {"frequency_cm-1": 35, "symmetry": "B1u (∥ c)", "relative_intensity": 1, "raman_active": false, "kinetic_energy": "O 50%, Cu 36%"}, {"frequency_cm-1": 39, "symmetry": "B1u (∥ c)", "relative_intensity": 0, "raman_active": false, "kinetic_energy": "O 43%, Mo 37%, Cu 20%"}, {"frequency_cm-1": 50, "symmetry": "Au", "relative_intensity": null, "raman_active": false, "kinetic_energy": "Cu 39%, Mo 35%, O 26%"}, {"frequency_cm-1": 56, "symmetry": "Ag", "relative_intensity": null, "raman_active": true, "kinetic_energy": "Mo 44%, O 35%, Cu 21%"}, {"frequency_cm-1": 66, "symmetry": "B1g", "relative_intensity": null, "raman_active": true, "kinetic_energy": "O 39%, Mo 34%, Cu 27%"}, {"frequency_cm-1": 67, "symmetry": "Ag", "relative_intensity": null, "raman_active": true, "kinetic_energy": "Cu 55%, Mo 23%, O 22%"}, {"frequency_cm-1": 70, "symmetry": "B3g", "relative_intensity": null, "raman_active": true, "kinetic_energy": "O 66%, Cu 20%"}, {"frequency_cm-1": 72, "symmetry": "B1u (∥ c)", "relative_intensity": 0, "raman_active": false, "kinetic_energy": "O 71%, Cu 17%"}, {"frequency_cm-1": 72, "symmetry": "B2g", "relative_intensity": null, "raman_active": true, "kinetic_energy": "O 49%, Cu 29%, Mo 22%"}, {"frequency_cm-1": 73, "symmetry": "B3u (∥ a)", "relative_intensity": 0, "raman_active": false, "kinetic_energy": "Cu 55%, O 32%"}, {"frequency_cm-1": 74, "symmetry": "B3u (∥ a)", "relative_intensity": 0, "raman_active": false, "kinetic_energy": "Cu 40%, Mo 36%, O 25%"}, {"frequency_cm-1": 76, "symmetry": "B2g", "relative_intensity": null, "raman_active": true, "kinetic_energy": "Mo 44%, O 42%"}, {"frequency_cm-1": 83, "symmetry": "Au", "relative_intensity": null, "raman_active": false, "kinetic_energy": "Mo 37%, Cu 36%, O 27%"}, {"frequency_cm-1": 89, "symmetry": "B3g", "relative_intensity": null, "raman_active": true, "kinetic_energy": "Mo 44%, O 29%, Cu 27%"}, {"frequency_cm-1": 90, "symmetry": "B3u (∥ a)", "relative_intensity": 0, "raman_active": false, "kinetic_energy": "O 36%, Mo 35%, Cu 29%"}, {"frequency_cm-1": 90, "symmetry": "Ag", "relative_intensity": null, "raman_active": true, "kinetic_energy": "O 56%, Mo 31%"}, {"frequency_cm-1": 90, "symmetry": "B2u (∥ b)", "relative_intensity": 0, "raman_active": false, "kinetic_energy": "O 61%, Cu 38%"}, {"frequency_cm-1": 94, "symmetry": "Ag", "relative_intensity": null, "raman_active": true, "kinetic_energy": "Mo 47%, O 31%, Cu 21%"}, {"frequency_cm-1": 97, "symmetry": "B1g", "relative_intensity": null, "raman_active": true, "kinetic_energy": "O 89%"}, {"frequency_cm-1": 97, "symmetry": "B1u (∥ c)", "relative_intensity": 3, "raman_active": false, "kinetic_energy": "Cu 68%, Mo 19%"}, {"frequency_cm-1": 102, "symmetry": "B3g", "relative_intensity": null, "raman_active": true, "kinetic_energy": "O 59%, Mo 35%"}, {"frequency_cm-1": 105, "symmetry": "B2g", "relative_intensity": null, "raman_active": true, "kinetic_energy": "Cu 65%, Mo 21%"}, {"frequency_cm-1": 107, "symmetry": "B2u (∥ b)", "relative_intensity": 0, "raman_active": false, "kinetic_energy": "Mo 37%, Cu 34%, O 29%"}, {"frequency_cm-1": 108, "symmetry": "B1g", "relative_intensity": null, "raman_active": true, "kinetic_energy": "Mo 49%, O 31%, Cu 20%"}, {"frequency_cm-1": 110, "symmetry": "B3g", "relative_intensity": null, "raman_active": true, "kinetic_energy": "O 91%"}, {"frequency_cm-1": 116, "symmetry": "Au", "relative_intensity": null, "raman_active": false, "kinetic_energy": "O 60%, Cu 33%"}, {"frequency_cm-1": 124, "symmetry": "Au", "relative_intensity": null, "raman_active": false, "kinetic_energy": "Cu 63%, O 29%"}, {"frequency_cm-1": 125, "symmetry": "B2g", "relative_intensity": null, "raman_active": true, "kinetic_energy": "O 47%, Mo 34%, Cu 19%"}, {"frequency_cm-1": 125, "symmetry": "B3u (∥ a)", "relative_intensity": 1, "raman_active": false, "kinetic_energy": "Cu 47%, Mo 28%, O 25%"}, {"frequency_cm-1": 126, "symmetry": "B2u (∥ b)", "relative_intensity": 0, "raman_active": false, "kinetic_energy": "O 53%, Cu 36%"}, {"frequency_cm-1": 130, "symmetry": "B1g", "relative_intensity": null, "raman_active": true, "kinetic_energy": "O 74%, Cu 22%"}, {"frequency_cm-1": 131, "symmetry": "Ag", "relative_intensity": null, "raman_active": true, "kinetic_energy": "Cu 47%, O 43%"}, {"frequency_cm-1": 132, "symmetry": "B1u (∥ c)", "relative_intensity": 0, "raman_active": false, "kinetic_energy": "Cu 56%, Mo 26%, O 19%"}, {"frequency_cm-1": 134, "symmetry": "B2u (∥ b)", "relative_intensity": 0, "raman_active": false, "kinetic_energy": "Cu 58%, O 38%"}, {"frequency_cm-1": 134, "symmetry": "Au", "relative_intensity": null, "raman_active": false, "kinetic_energy": "O 57%, Cu 43%"}, {"frequency_cm-1": 136, "symmetry": "B2g", "relative_intensity": null, "raman_active": true, "kinetic_energy": "Cu 42%, Mo 38%, O 20%"}, {"frequency_cm-1": 141, "symmetry": "B3u (∥ a)", "relative_intensity": 0, "raman_active": false, "kinetic_energy": "Cu 51%, Mo 33%, O 16%"}, {"frequency_cm-1": 144, "symmetry": "B2g", "relative_intensity": null, "raman_active": true, "kinetic_energy": "O 47%, Mo 38%"}, {"frequency_cm-1": 146, "symmetry": "B1u (∥ c)", "relative_intensity": 0, "raman_active": false, "kinetic_energy": "Cu 56%, Mo 25%, O 20%"}, {"frequency_cm-1": 146, "symmetry": "Ag", "relative_intensity": null, "raman_active": true, "kinetic_energy": "Mo 45%, Cu 29%, O 27%"}, {"frequency_cm-1": 147, "symmetry": "B3u (∥ a)", "relative_intensity": 0, "raman_active": false, "kinetic_energy": "O 50%, Cu 43%"}, {"frequency_cm-1": 152, "symmetry": "Au", "relative_intensity": null, "raman_active": false, "kinetic_energy": "O 67%, Cu 31%"}, {"frequency_cm-1": 155, "symmetry": "B2u (∥ b)", "relative_intensity": 2, "raman_active": false, "kinetic_energy": "O 66%, Cu 27%"}, {"frequency_cm-1": 164, "symmetry": "Au", "relative_intensity": null, "raman_active": false, "kinetic_energy": "O 48%, Cu 41%"}, {"frequency_cm-1": 166, "symmetry": "B1g", "relative_intensity": null, "raman_active": true, "kinetic_energy": "O 90%"}, {"frequency_cm-1": 166, "symmetry": "B2u (∥ b)", "relative_intensity": 2, "raman_active": false, "kinetic_energy": "Cu 55%, O 41%"}, {"frequency_cm-1": 168, "symmetry": "B3u (∥ a)", "relative_intensity": 4, "raman_active": false, "kinetic_energy": "O 45%, Cu 42%"}, {"frequency_cm-1": 169, "symmetry": "B1u (∥ c)", "relative_intensity": 2, "raman_active": false, "kinetic_energy": "Mo 44%, O 36%, Cu 21%"}, {"frequency_cm-1": 170, "symmetry": "Ag", "relative_intensity": null, "raman_active": true, "kinetic_energy": "O 43%, Cu 35%, Mo 22%"}, {"frequency_cm-1": 172, "symmetry": "B3g", "relative_intensity": null, "raman_active": true, "kinetic_energy": "O 61%, Cu 37%"}, {"frequency_cm-1": 174, "symmetry": "B2g", "relative_intensity": null, "raman_active": true, "kinetic_energy": "Cu 46%, O 32%, Mo 22%"}, {"frequency_cm-1": 177, "symmetry": "Ag", "relative_intensity": null, "raman_active": true, "kinetic_energy": "O 75%, Cu 16%"}, {"frequency_cm-1": 188, "symmetry": "B1g", "relative_intensity": null, "raman_active": true, "kinetic_energy": "O 64%, Cu 32%"}, {"frequency_cm-1": 188, "symmetry": "B3u (∥ a)", "relative_intensity": 2, "raman_active": false, "kinetic_energy": "O 47%, Cu 27%, Mo 26%"}, {"frequency_cm-1": 189, "symmetry": "B2u (∥ b)", "relative_intensity": 0, "raman_active": false, "kinetic_energy": "O 64%, Cu 32%"}, {"frequency_cm-1": 190, "symmetry": "B1u (∥ c)", "relative_intensity": 0, "raman_active": false, "kinetic_energy": "O 44%, Cu 41%"}, {"frequency_cm-1": 200, "symmetry": "B1u (∥ c)", "relative_intensity": 0, "raman_active": false, "kinetic_energy": "Cu 70%, O 20%"}, {"frequency_cm-1": 202, "symmetry": "Au", "relative_intensity": null, "raman_active": false, "kinetic_energy": "O 71%, Cu 28%"}, {"frequency_cm-1": 202, "symmetry": "B3u (∥ a)", "relative_intensity": 2, "raman_active": false, "kinetic_energy": "Cu 53%, O 36%"}, {"frequency_cm-1": 205, "symmetry": "B3g", "relative_intensity": null, "raman_active": true, "kinetic_energy": "O 83%, Cu 16%"}, {"frequency_cm-1": 214, "symmetry": "B2g", "relative_intensity": null, "raman_active": true, "kinetic_energy": "Cu 57%, O 38%"}, {"frequency_cm-1": 214, "symmetry": "B3u (∥ a)", "relative_intensity": 0, "raman_active": false, "kinetic_energy": "Cu 66%, O 25%"}, {"frequency_cm-1": 217, "symmetry": "B1u (∥ c)", "relative_intensity": 0, "raman_active": false, "kinetic_energy": "Cu 72%, O 16%"}, {"frequency_cm-1": 227, "symmetry": "Ag", "relative_intensity": null, "raman_active": true, "kinetic_energy": "Cu 58%, O 25%, Mo 16%"}, {"frequency_cm-1": 240, "symmetry": "Au", "relative_intensity": null, "raman_active": false, "kinetic_energy": "Cu 69%, O 28%"}, {"frequency_cm-1": 241, "symmetry": "B2u (∥ b)", "relative_intensity": 3, "raman_active": false, "kinetic_energy": "Cu 71%, O 29%"}, {"frequency_cm-1": 244, "symmetry": "B1u (∥ c)", "relative_intensity": 2, "raman_active": false, "kinetic_energy": "Cu 59%, O 34%"}, {"frequency_cm-1": 255, "symmetry": "B3u (∥ a)", "relative_intensity": 2, "raman_active": false, "kinetic_energy": "Cu 66%, O 28%"}, {"frequency_cm-1": 257, "symmetry": "Ag", "relative_intensity": null, "raman_active": true, "kinetic_energy": "Cu 60%, O 35%"}, {"frequency_cm-1": 261, "symmetry": "B2g", "relative_intensity": null, "raman_active": true, "kinetic_energy": "Cu 52%, O 36%"}, {"frequency_cm-1": 267, "symmetry": "B3g", "relative_intensity": null, "raman_active": true, "kinetic_energy": "O 83%"}, {"frequency_cm-1": 268, "symmetry": "B1g", "relative_intensity": null, "raman_active": true, "kinetic_energy": "O 89%"}, {"frequency_cm-1": 276, "symmetry": "Au", "relative_intensity": null, "raman_active": false, "kinetic_energy": "O 83%, Mo 15%"}, {"frequency_cm-1": 278, "symmetry": "B2u (∥ b)", "relative_intensity": 0, "raman_active": false, "kinetic_energy": "O 85%"}, {"frequency_cm-1": 284, "symmetry": "B1g", "relative_intensity": null, "raman_active": true, "kinetic_energy": "O 86%"}, {"frequency_cm-1": 286, "symmetry": "Au", "relative_intensity": null, "raman_active": false, "kinetic_energy": "O 93%"}, {"frequency_cm-1": 288, "symmetry": "Ag", "relative_intensity": null, "raman_active": true, "kinetic_energy": "O 91%"}, {"frequency_cm-1": 290, "symmetry": "B2u (∥ b)", "relative_intensity": 0, "raman_active": false, "kinetic_energy": "O 84%"}, {"frequency_cm-1": 292, "symmetry": "B3u (∥ a)", "relative_intensity": 0, "raman_active": false, "kinetic_energy": "O 89%"}, {"frequency_cm-1": 293, "symmetry": "B3g", "relative_intensity": null, "raman_active": true, "kinetic_energy": "O 62%, Cu 21%, Mo 17%"}, {"frequency_cm-1": 300, "symmetry": "Ag", "relative_intensity": null, "raman_active": true, "kinetic_energy": "O 87%"}, {"frequency_cm-1": 300, "symmetry": "B2u (∥ b)", "relative_intensity": 3, "raman_active": false, "kinetic_energy": "Cu 42%, O 39%, Mo 19%"}, {"frequency_cm-1": 301, "symmetry": "B2g", "relative_intensity": null, "raman_active": true, "kinetic_energy": "O 78%, Mo 15%"}, {"frequency_cm-1": 302, "symmetry": "Au", "relative_intensity": null, "raman_active": false, "kinetic_energy": "Cu 38%, O 38%, Mo 24%"}, {"frequency_cm-1": 303, "symmetry": "B3u (∥ a)", "relative_intensity": 0, "raman_active": false, "kinetic_energy": "O 84%"}, {"frequency_cm-1": 304, "symmetry": "B1g", "relative_intensity": null, "raman_active": true, "kinetic_energy": "Cu 47%, O 43%"}, {"frequency_cm-1": 308, "symmetry": "B3g", "relative_intensity": null, "raman_active": true, "kinetic_energy": "O 52%, Cu 32%, Mo 16%"}, {"frequency_cm-1": 311, "symmetry": "B1u (∥ c)", "relative_intensity": 2, "raman_active": false, "kinetic_energy": "O 84%"}, {"frequency_cm-1": 312, "symmetry": "B3g", "relative_intensity": null, "raman_active": true, "kinetic_energy": "O 68%, Cu 27%"}, {"frequency_cm-1": 314, "symmetry": "B1g", "relative_intensity": null, "raman_active": true, "kinetic_energy": "O 51%, Cu 30%, Mo 19%"}, {"frequency_cm-1": 314, "symmetry": "B1u (∥ c)", "relative_intensity": 1, "raman_active": false, "kinetic_energy": "O 48%, Cu 36%, Mo 16%"}, {"frequency_cm-1": 315, "symmetry": "Au", "relative_intensity": null, "raman_active": false, "kinetic_energy": "O 46%, Cu 39%, Mo 15%"}, {"frequency_cm-1": 317, "symmetry": "Ag", "relative_intensity": null, "raman_active": true, "kinetic_energy": "O 79%, Mo 15%"}, {"frequency_cm-1": 319, "symmetry": "B2g", "relative_intensity": null, "raman_active": true, "kinetic_energy": "O 77%, Cu 17%"}, {"frequency_cm-1": 321, "symmetry": "B2g", "relative_intensity": null, "raman_active": true, "kinetic_energy": "O 83%"}, {"frequency_cm-1": 323, "symmetry": "B3u (∥ a)", "relative_intensity": 0, "raman_active": false, "kinetic_energy": "O 62%, Cu 28%"}, {"frequency_cm-1": 324, "symmetry": "B1u (∥ c)", "relative_intensity": 1, "raman_active": false, "kinetic_energy": "O 86%"}, {"frequency_cm-1": 327, "symmetry": "B2u (∥ b)", "relative_intensity": 5, "raman_active": false, "kinetic_energy": "O 57%, Cu 31%"}, {"frequency_cm-1": 328, "symmetry": "B3g", "relative_intensity": null, "raman_active": true, "kinetic_energy": "O 94%"}, {"frequency_cm-1": 331, "symmetry": "B3u (∥ a)", "relative_intensity": 2, "raman_active": false, "kinetic_energy": "O 74%, Mo 18%"}, {"frequency_cm-1": 331, "symmetry": "B1g", "relative_intensity": null, "raman_active": true, "kinetic_energy": "O 90%"}, {"frequency_cm-1": 339, "symmetry": "Ag", "relative_intensity": null, "raman_active": true, "kinetic_energy": "O 79%, Mo 18%"}, {"frequency_cm-1": 343, "symmetry": "B1u (∥ c)", "relative_intensity": 0, "raman_active": false, "kinetic_energy": "O 68%, Cu 21%"}, {"frequency_cm-1": 346, "symmetry": "B2u (∥ b)", "relative_intensity": 1, "raman_active": false, "kinetic_energy": "O 89%"}, {"frequency_cm-1": 347, "symmetry": "B2g", "relative_intensity": null, "raman_active": true, "kinetic_energy": "O 95%"}, {"frequency_cm-1": 350, "symmetry": "Au", "relative_intensity": null, "raman_active": false, "kinetic_energy": "O 88%"}, {"frequency_cm-1": 350, "symmetry": "B3u (∥ a)", "relative_intensity": 0, "raman_active": false, "kinetic_energy": "Cu 57%, O 32%"}, {"frequency_cm-1": 353, "symmetry": "B1u (∥ c)", "relative_intensity": 3, "raman_active": false, "kinetic_energy": "O 66%, Cu 21%"}, {"frequency_cm-1": 358, "symmetry": "B2g", "relative_intensity": null, "raman_active": true, "kinetic_energy": "O 79%, Mo 17%"}, {"frequency_cm-1": 360, "symmetry": "Ag", "relative_intensity": null, "raman_active": true, "kinetic_energy": "O 79%"}, {"frequency_cm-1": 363, "symmetry": "B3g", "relative_intensity": null, "raman_active": true, "kinetic_energy": "O 92%"}, {"frequency_cm-1": 369, "symmetry": "B3u (∥ a)", "relative_intensity": 1, "raman_active": false, "kinetic_energy": "O 91%"}, {"frequency_cm-1": 371, "symmetry": "Ag", "relative_intensity": null, "raman_active": true, "kinetic_energy": "O 92%"}, {"frequency_cm-1": 371, "symmetry": "B1g", "relative_intensity": null, "raman_active": true, "kinetic_energy": "O 95%"}, {"frequency_cm-1": 372, "symmetry": "B1u (∥ c)", "relative_intensity": 0, "raman_active": false, "kinetic_energy": "O 74%, Cu 16%"}, {"frequency_cm-1": 378, "symmetry": "B2u (∥ b)", "relative_intensity": 0, "raman_active": false, "kinetic_energy": "O 93%"}, {"frequency_cm-1": 380, "symmetry": "Au", "relative_intensity": null, "raman_active": false, "kinetic_energy": "O 93%"}, {"frequency_cm-1": 384, "symmetry": "B2g", "relative_intensity": null, "raman_active": true, "kinetic_energy": "O 89%"}, {"frequency_cm-1": 402, "symmetry": "B1u (∥ c)", "relative_intensity": 4, "raman_active": false, "kinetic_energy": "O 89%"}, {"frequency_cm-1": 409, "symmetry": "B3u (∥ a)", "relative_intensity": 4, "raman_active": false, "kinetic_energy": "O 89%"}, {"frequency_cm-1": 462, "symmetry": "Ag", "relative_intensity": null, "raman_active": true, "kinetic_energy": "O 88%"}, {"frequency_cm-1": 466, "symmetry": "B2g", "relative_intensity": null, "raman_active": true, "kinetic_energy": "O 88%"}, {"frequency_cm-1": 495, "symmetry": "Ag", "relative_intensity": null, "raman_active": true, "kinetic_energy": "O 86%"}, {"frequency_cm-1": 495, "symmetry": "B2g", "relative_intensity": null, "raman_active": true, "kinetic_energy": "O 86%"}, {"frequency_cm-1": 501, "symmetry": "B1u (∥ c)", "relative_intensity": 17, "raman_active": false, "kinetic_energy": "O 86%"}, {"frequency_cm-1": 517, "symmetry": "B3u (∥ a)", "relative_intensity": 5, "raman_active": false, "kinetic_energy": "O 82%, Cu 17%"}, {"frequency_cm-1": 519, "symmetry": "B1u (∥ c)", "relative_intensity": 0, "raman_active": false, "kinetic_energy": "O 78%, Cu 21%"}, {"frequency_cm-1": 519, "symmetry": "B3u (∥ a)", "relative_intensity": 16, "raman_active": false, "kinetic_energy": "O 81%, Cu 18%"}, {"frequency_cm-1": 631, "symmetry": "B3g", "relative_intensity": null, "raman_active": true, "kinetic_energy": "O 95%"}, {"frequency_cm-1": 631, "symmetry": "B1g", "relative_intensity": null, "raman_active": true, "kinetic_energy": "O 95%"}, {"frequency_cm-1": 693, "symmetry": "Au", "relative_intensity": null, "raman_active": false, "kinetic_energy": "O 81%"}, {"frequency_cm-1": 693, "symmetry": "B2u (∥ b)", "relative_intensity": 100, "raman_active": false, "kinetic_energy": "O 81%"}, {"frequency_cm-1": 727, "symmetry": "B3g", "relative_intensity": null, "raman_active": true, "kinetic_energy": "O 81%, Mo 19%", "motion": "stretches Mo–O"}, {"frequency_cm-1": 727, "symmetry": "B1g", "relative_intensity": null, "raman_active": true, "kinetic_energy": "O 81%, Mo 19%", "motion": "stretches Mo–O"}, {"frequency_cm-1": 746, "symmetry": "Au", "relative_intensity": null, "raman_active": false, "kinetic_energy": "O 82%, Mo 16%", "motion": "stretches Mo–O"}, {"frequency_cm-1": 747, "symmetry": "B2u (∥ b)", "relative_intensity": 25, "raman_active": false, "kinetic_energy": "O 82%, Mo 16%", "motion": "stretches Mo–O"}, {"frequency_cm-1": 783, "symmetry": "B2g", "relative_intensity": null, "raman_active": true, "kinetic_energy": "O 84%, Mo 16%", "motion": "stretches Mo–O"}, {"frequency_cm-1": 788, "symmetry": "B1u (∥ c)", "relative_intensity": 2, "raman_active": false, "kinetic_energy": "O 84%, Mo 16%", "motion": "stretches Mo–O"}, {"frequency_cm-1": 791, "symmetry": "Ag", "relative_intensity": null, "raman_active": true, "kinetic_energy": "O 84%, Mo 15%", "motion": "stretches Mo–O"}, {"frequency_cm-1": 792, "symmetry": "B3u (∥ a)", "relative_intensity": 27, "raman_active": false, "kinetic_energy": "O 84%, Mo 16%", "motion": "stretches Mo–O"}, {"frequency_cm-1": 805, "symmetry": "B2u (∥ b)", "relative_intensity": 80, "raman_active": false, "kinetic_energy": "O 82%, Mo 17%", "motion": "stretches Mo–O"}, {"frequency_cm-1": 805, "symmetry": "Au", "relative_intensity": null, "raman_active": false, "kinetic_energy": "O 82%, Mo 17%", "motion": "stretches Mo–O"}, {"frequency_cm-1": 812, "symmetry": "B3g", "relative_intensity": null, "raman_active": true, "kinetic_energy": "O 83%, Mo 17%", "motion": "stretches Mo–O"}, {"frequency_cm-1": 813, "symmetry": "B1g", "relative_intensity": null, "raman_active": true, "kinetic_energy": "O 82%, Mo 18%", "motion": "stretches Mo–O"}, {"frequency_cm-1": 830, "symmetry": "B2g", "relative_intensity": null, "raman_active": true, "kinetic_energy": "O 83%, Mo 17%", "motion": "stretches Mo–O"}, {"frequency_cm-1": 835, "symmetry": "Ag", "relative_intensity": null, "raman_active": true, "kinetic_energy": "O 85%", "motion": "stretches Mo–O"}, {"frequency_cm-1": 836, "symmetry": "B1u (∥ c)", "relative_intensity": 15, "raman_active": false, "kinetic_energy": "O 85%, Mo 15%", "motion": "stretches Mo–O"}, {"frequency_cm-1": 857, "symmetry": "B3u (∥ a)", "relative_intensity": 2, "raman_active": false, "kinetic_energy": "O 89%", "motion": "stretches Mo–O"}, {"frequency_cm-1": 866, "symmetry": "Ag", "relative_intensity": null, "raman_active": true, "kinetic_energy": "O 85%, Mo 15%", "motion": "stretches Mo–O"}, {"frequency_cm-1": 878, "symmetry": "B3u (∥ a)", "relative_intensity": 46, "raman_active": false, "kinetic_energy": "O 84%, Mo 15%", "motion": "stretches Mo–O"}, {"frequency_cm-1": 888, "symmetry": "B1u (∥ c)", "relative_intensity": 55, "raman_active": false, "kinetic_energy": "O 89%", "motion": "stretches Mo–O"}, {"frequency_cm-1": 890, "symmetry": "B3u (∥ a)", "relative_intensity": 26, "raman_active": false, "kinetic_energy": "O 82%, Mo 18%", "motion": "stretches Mo–O"}, {"frequency_cm-1": 891, "symmetry": "B2g", "relative_intensity": null, "raman_active": true, "kinetic_energy": "O 88%", "motion": "stretches Mo–O"}, {"frequency_cm-1": 896, "symmetry": "Ag", "relative_intensity": null, "raman_active": true, "kinetic_energy": "O 83%, Mo 17%", "motion": "stretches Mo–O"}, {"frequency_cm-1": 926, "symmetry": "B1u (∥ c)", "relative_intensity": 17, "raman_active": false, "kinetic_energy": "O 83%, Mo 16%", "motion": "stretches Mo–O"}, {"frequency_cm-1": 929, "symmetry": "B2g", "relative_intensity": null, "raman_active": true, "kinetic_energy": "O 89%", "motion": "stretches Mo–O"}, {"frequency_cm-1": 948, "symmetry": "Ag", "relative_intensity": null, "raman_active": true, "kinetic_energy": "O 91%", "motion": "stretches Mo–O"}, {"frequency_cm-1": 949, "symmetry": "B3u (∥ a)", "relative_intensity": 4, "raman_active": false, "kinetic_energy": "O 92%", "motion": "stretches Mo–O"}, {"frequency_cm-1": 950, "symmetry": "B2g", "relative_intensity": null, "raman_active": true, "kinetic_energy": "O 95%", "motion": "stretches Mo–O"}, {"frequency_cm-1": 950, "symmetry": "B1u (∥ c)", "relative_intensity": 26, "raman_active": false, "kinetic_energy": "O 90%", "motion": "stretches Mo–O"}, {"frequency_cm-1": 955, "symmetry": "B1u (∥ c)", "relative_intensity": 22, "raman_active": false, "kinetic_energy": "O 96%", "motion": "stretches Mo–O"}, {"frequency_cm-1": 961, "symmetry": "Ag", "relative_intensity": null, "raman_active": true, "kinetic_energy": "O 96%", "motion": "stretches Mo–O"}, {"frequency_cm-1": 964, "symmetry": "B3u (∥ a)", "relative_intensity": 11, "raman_active": false, "kinetic_energy": "O 94%", "motion": "stretches Mo–O"}, {"frequency_cm-1": 996, "symmetry": "B2g", "relative_intensity": null, "raman_active": true, "kinetic_energy": "O 86%", "motion": "stretches Mo–O"}]}, "ground_state": {"method": "r²SCAN", "program": "dft", "energy_above_hull_meV_per_atom": 10, "magnetic_order": "antiferromagnetic"}, "notes_on_the_results": {"notes": ["The second strongest line, at 805 cm⁻¹, is 80% as strong as the strongest, so a small error could make them change places.", "The Born charges, as means over directions and each element's atoms, are 2.24 for Cu, 4.32 for Mo and −1.71 for O. A line's dipole needn't follow from the mean Born charges, since their principal values run from 1.47 to 2.76 for Cu and from −4.24 to −0.52 for O.", "The polar mode at 35 cm⁻¹ is so soft that it would need more k-points than we allow.", "The lowest vibration at Γ, at 20 cm⁻¹, is too near zero to tell whether the crystal would distort.", "The remaining notes are on the crystal's structure and ground state.", "The crystal's relaxation began in space group Pna2_1 with 56 atoms in the primitive cell, and ended within 0.03 Å of the higher symmetry of space group Pnma.", "Another structure of this formula, one from the Materials Project in space group P-1, lies 7 meV per atom below the crystal.", "In its magnetic order, a distortion shifts atoms by up to 0.01 Å, which is averaged out in the structure that is given.", "Without a U, the gap in r²SCAN of a compound with moments on an open d shell can be several times too narrow."]}, "run_times": {"this_property": ["r²SCAN finite-difference Γ-point phonons with their ground state (56 atoms, 36 k-points, spin-polarised): 7.9 h on 16 vCPUs (Intel Xeon).", "r²SCAN single point with Berry-phase polarisation, 169 runs (56 atoms, 90 k-points, spin-polarised): 2.3 to 14 min each on 16 vCPUs, summing to 18 h.", "HSE06 single point (56 atoms, 12 k-points, spin-polarised): 12 min on 16 vCPUs (Intel Xeon).", "HSE06 DFPT permittivity and Born charges with their ground state (56 atoms, 12 k-points, further k-points of its own for the field's response, spin-polarised): 2.0 h on 32 vCPUs (Intel Xeon).", "Together these used 475 vCPU-hours."]}}